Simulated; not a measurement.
{"formula": "GaAsO4", "space_group": "P3_121", "property": "the elastic constants, and the bulk, shear and Young's moduli", "method": {"name": "small strains, starting from the crystal as relaxed in BLYP", "program": "our DFT code", "run_in": "BLYP", "as_run": ["Our DFT code strained the relaxed crystal, in BLYP."], "in_general": "The cell is strained slightly along each independent direction, its atoms are relaxed, and the elastic constants are read from the stresses, in the ground state's own method and magnetic order. The moduli are Hill's means for a dense polycrystal at 0 K. They say how a perfect crystal gives at first, and nothing of when it yields or breaks. Our DFT code, VASP or ABINIT gives the forces and stresses, and our own scripts fit the constants to them. Outside our DFT code they also relax the atoms, and they correct VASP's stress for its cutoff."}, "notes": ["Our DFT code strained the relaxed crystal, in BLYP."], "values": {"bulk_modulus_in_GPa": 34, "shear_modulus_in_GPa": 23, "Young's_modulus_in_GPa": 55}, "structure": {"cell": {"a": 5.198, "c": 11.742}, "sites": [["Ga", "3a", 0.4584, 0, "1/3"], ["As", "3b", 0.4584, 0, "5/6"], ["O", "6c", 0.0944, 0.6945, 0.2811], ["O", "6c", 0.1186, 0.7147, 0.7918]], "relaxed_in": "BLYP", "starting_structure": "a measured one from the Crystallography Open Database"}, "notes_on_the_results": {"notes": ["Elastic constants in GPa (atoms relaxed under strains of about 1%, x along a and y in the plane of a and b): C₁₁ = 53.4, C₁₂ = 18.1, C₁₃ = 21.9, C₃₃ = 77.3, C₄₄ = 28.9, C₁₄ = 1.2.", "A polycrystal, by Hill's mean: bulk modulus 33.6 GPa, shear modulus 22.6 GPa, Young's modulus 55.3 GPa, Poisson's ratio 0.23."]}, "run_times": {"this_calculation": ["Our DFT code, BLYP relaxation in a fixed cell for the elastic constants, 4 runs (18 atoms, 72 k-points, 5 steps): 11 to 18 s each on 16 vCPUs, summing to 55 s.", "Our DFT code, BLYP relaxation in a fixed cell for the elastic constants (18 atoms, 72 k-points, 2 steps): 17 s on 4 vCPUs (Intel Xeon).", "Together these used 16 vCPU-minutes."]}}